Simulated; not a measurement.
{"formula": "Ba3CeCrS6", "space_group": "R-3c", "property": "relaxed structure and formation energy", "method": {"name": "r²SCAN+rVV10", "program": "dft"}, "notes": ["A learned potential took the relaxation's first steps, and DFT finished it. No distortion of lower symmetry was looked for, except any that an order of spins or orbitals brings, so the crystal may be unstable against one.", "The hull is built from a list of measured and predicted phases of these elements, in the same method. Most of those were relaxed by a learned potential and then loosely by DFT, which in a few left the potential's cell as it was.", "In our tests the cohesive energies of 22 transition metals missed by 0.4 eV per atom on average, and a compound carries its elements' errors in proportion.", "The formation energy is relative to bcc Ba, fcc Ce, antiferromagnetic bcc Cr and orthorhombic S₈.", "Our list of phases has no other structure of this formula, so none was compared.", "r²SCAN leaves the 4f electron of trivalent Ce at the Fermi level, which can make an insulator a metal. A partly filled 4f shell has several states in r²SCAN, and a calculation can end in one that is up to 0.1 eV per atom above the lowest.", "Beside the open 4f shell of trivalent Ce, Eu or Yb, the gap in r²SCAN+rVV10 usually opens at the 4f levels, and was 4 to 8 times too narrow in our tests on five oxides.", "r²SCAN+rVV10 can choose the wrong magnetic order, or give one to a crystal that really has none.", "The moment on Ce is the spin alone, without the orbital moment, which opposes the spin and is usually larger."], "caution": "Some of these results are doubtful; see the notes after them.", "structure": {"cell": {"a": 11.965, "c": 13.836}, "sites": [["Ba", "18e", 0.3737, 0, 0.25], ["Ce", "6a", 0, 0, 0.25], ["Cr", "6b", 0, 0, 0], ["S", "36f", 0.0233, 0.1773, 0.3933]], "relaxed_in": "r²SCAN+rVV10", "before_relaxation": {"source": "a guess, made by putting other elements into another crystal's structure, and relaxing or resizing it with learned potentials", "space_group": "R-3c", "cell": {"a": 12.11, "c": 13.798}, "sites": [["Ba", "18e", 0.3758, 0, 0.25], ["Ce", "6a", 0, 0, 0.25], ["Cr", "6b", 0, 0, 0], ["S", "36f", 0.0247, 0.1787, 0.3916]]}}, "values": {"formation_energy_eV_per_atom": -2.184, "energy_above_hull_meV_per_atom": 0, "cohesive_energy_eV_per_atom": 5.2, "band_gap_eV": 0.27, "gap_is_direct": false, "least_direct_gap_eV": 0.28, "density_g_per_cm3": 4.63, "volume_Å3_per_atom": 25.99, "magnetic_order": "ferrimagnetic", "kind_of_order_is_decided_in_this_method": false, "net_moment_μB_per_formula_unit": 1.0, "dimensions_of_bonding": 3, "is_polar": false, "nearest_neighbours_Å": {"Cr–S": 2.48, "Ce–S": 2.81, "Ba–S": 3.17}, "neighbours": {"Ba": "8 S at 3.17 to 3.30 Å", "Ce": "6 S at 2.81 Å [distorted CeS₆ trigonal prism]", "Cr": "6 S at 2.48 Å [CrS₆ octahedron]", "S": "1 Cr at 2.48 Å, 1 Ce at 2.81 Å and 4 Ba at 3.17 to 3.30 Å"}, "shortest_distances_of_other_pairs_Å": {"Ce–Cr": 3.46, "Ba–Cr": 3.94}, "lowest_mixture_of_other_formulas": [{"formula": "BaS", "space_group": "Fm-3m", "share_of_atoms": 0.364, "formation_energy_eV_per_atom": -2.448, "structure_is_from": "the Materials Project"}, {"formula": "BaCe2S4", "space_group": "Pnma", "share_of_atoms": 0.318, "formation_energy_eV_per_atom": -2.45, "structure_is_by_analogy": true}, {"formula": "BaCr2S4", "space_group": "Pmmn", "share_of_atoms": 0.318, "formation_energy_eV_per_atom": -1.484, "structure_is_by_analogy": true}], "energy_above_that_mixture_meV_per_atom": -42}, "notes_on_the_results": {"notes": ["Through its 8 S, Ba shares faces with 4 Ba and 2 Cr, edges with 4 Ba and 3 Ce, and corners with 4 Ba, 2 Ce and 2 Cr. Through its 6 S, Ce shares faces with 2 Cr, edges with 9 Ba, and corners with 6 Ba. Through its 6 S, Cr shares faces with 6 Ba and 2 Ce, and corners with 6 Ba.", "The relaxed crystal is itself among the listed phases, one built by analogy with a form of Ba₃MnUS₆.", "The magnetic order is undecided, since the lowest states are too close to rank with confidence.", "The gap depends on the order: in r²SCAN+rVV10 and on the same k-points, another state, with opposed spins and no net moment, has a gap that is 0.08 eV wider.", "The band gap is indirect, from the zone-boundary point k = (0, 1, 0.5) to Γ. Both edges of the gap belong to the majority spin. The least direct gap within one spin lies at Γ. Here k is in the reciprocal axes of the conventional cell."], "on_the_method": {"known_error": "On compounds with a large volume per atom in our tests, it missed measured formation enthalpies by 0.06 eV per atom and volumes by 1.7% on average. Its competing phases and elements may have used any of our builds. Put on one zero, their energies agreed within 0.13 meV per atom in nine of ten, but about one magnetic run in fifty ended in another state."}}, "run_times": {"relaxation_and_ground_state": ["The learned potential PET-OMat, first guess at the structure, which DFT may not use (22 atoms): 9 s on 4 vCPUs (AMD EPYC).", "r²SCAN+rVV10 single point, 15 runs (spin-polarised): from 21 s (22 atoms, 3×3×3 k-mesh, light settings) to 5.0 min (44 atoms, 54 k-points) on 16 vCPUs, summing to 27 min.", "r²SCAN+rVV10 single point (44 atoms, 40 k-points, spin-polarised): 9.1 min on 32 vCPUs (Intel Xeon).", "r²SCAN+rVV10 relaxation (22 atoms, 54 k-points, spin-polarised, 6 steps): 3.7 min on 16 vCPUs (Intel Xeon).", "r²SCAN+rVV10 single point (22 atoms, 3×3×3 k-mesh, light settings): 8 s on 4 vCPUs (AMD EPYC).", "r²SCAN+rVV10 single point with band energies, 2 runs (22 atoms, 108 k-points, spin-polarised): 1.7 min (bands at 47 k-points) and 3.2 min (bands at 6 k-points) on 16 vCPUs.", "Together these used 14 vCPU-hours."]}}